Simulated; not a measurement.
{"formula": "BaMn2As2", "space_group": "I4/mmm", "property": "refractive index and optical absorption", "method": {"name": "r²SCAN by independent particles, moved to HSE06's gap, without excitons, local fields, phonons or spin–orbit coupling", "program": "dft", "known_error": "We have no test on magnets, and in our tests on 54 other crystals with direct gaps over 1.2 eV, it missed the refractive index measured below the gap by 3% on average."}, "notes": ["In a magnet one shift for all transitions is crude, and those within an ion's own shell, which colour many such crystals, are missing.", "HSE06 can hold up moments and open a false gap in a compound that is really a metal, as many with one d electron or a mixed valence are.", "The onsets share the error of HSE06's gap. In our tests on 44 magnetic insulators of 3d metals, HSE06 missed the measured gap, mostly an edge of absorption, by 0.7 eV on average, and was usually too wide.", "Coordinates of k are in the reciprocal axes of the conventional cell.", "The remaining notes are on the crystal's structure and ground state.", "r²SCAN can choose the wrong magnetic order, or give one to a crystal that really has none."], "caution": "Some of these results are doubtful; see the notes after them.", "values": {"refractive_index_at_long_wavelengths": 3.27, "electronic_permittivity": 10.7, "refractive_index_at_589_nm": 3.8, "refractive_index_at_589_nm_by_polarisation": {"across c": 3.63, "along c": 4.13}, "birefringence_at_long_wavelengths": 0.047, "birefringence_at_589_nm": 0.502, "abbe_number": null, "onset_of_direct_absorption_at_1_per_μm_eV": 1.33, "onset_above_band_gap_eV": 0.28, "onset_of_direct_absorption_at_10_per_μm_eV": 1.97, "direct_absorption_at_589_nm_per_μm": 18, "efficiency_of_an_ideal_solar_cell_0.5_μm_thick_by_direct_absorption_percent": 24.2}, "structure": {"cell": {"a": 4.163, "c": 13.487}, "sites": [["Ba", "2a", 0, 0, 0], ["Mn", "4d", 0, 0.5, 0.25], ["As", "4e", 0, 0, 0.3593]], "relaxed_in": "r²SCAN", "starting_structure": "a calculated one from the Materials Project"}, "ground_state": {"method": "r²SCAN", "program": "dft", "energy_above_hull_meV_per_atom": 0, "magnetic_order": "antiferromagnetic"}, "notes_on_the_results": {"notes": ["Every transition is moved up by 0.54 eV, which makes the least direct gap 1.33 eV, as in HSE06. The band gap in HSE06 is 1.05 eV, and without phonons nothing is absorbed between the two.", "The transition across r²SCAN's least direct gap, at a point near k = (0, 0, 0.65), is allowed: its Kane energy 2|p|²/m is 1.4 eV, as a mean over polarisations (2.0 across c and 0.00 along c). That is summed over the 2 transitions within about 0.03 eV of the lowest.", "Some polarisation reaches 1 per μm at 1.33 eV, and at 1.42 eV all of them do, a spread of 0.09 eV. By axis, it is first reached at 1.33 eV across c and 1.42 eV along c.", "Up to 8 eV, the mean ε₂, smoothed, has peaks of 14 at 3.0 eV, 13 at 3.7 eV and 9.3 at 5.7 eV.", "Light of 589 nm lies above the direct gap, so the index there is the real part of a complex one, which we haven't tested and which can change fast with the wavelength. The mean index rises by 0.0147 from 656 to 486 nm, for an Abbe number of 190.0, which doesn't count, since the crystal absorbs at or near those wavelengths.", "Sunlight (AM1.5G) offers 45.8 mA/cm² above the band gap of 1.05 eV, of which a film 500 nm thick on a mirror, with no reflection at its front, absorbs 35.1. With only the radiative loss of a perfect absorber with that gap, a film's efficiency would be 24.2%.", "The remaining notes are on the crystal's structure and ground state.", "Without a U, the gap in r²SCAN of a compound with moments on an open d shell can be several times too narrow."]}, "run_times": {"this_property": ["HSE06 single point with band energies, 2 runs (5 atoms, 75 k-points, bands at 2 k-points, spin-polarised): 41 s to 1.8 min each on 16 vCPUs.", "HSE06 single point (5 atoms, 75 k-points, spin-polarised): 18 s on 16 vCPUs (AMD EPYC).", "r²SCAN single point with independent-particle optics, 2 runs (5 atoms, 400 k-points, spin-polarised): 31 s (1 k-point for the optics, 24 empty bands) and 6.5 min (38 empty bands) on 4 vCPUs (AMD EPYC).", "Together these used 72 vCPU-minutes."]}}